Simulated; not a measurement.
{"formula": "Ni2Pd9Pt", "space_group": "P4/mmm", "property": "magnetic ground state among collinear orders", "method": {"name": "r²SCAN", "program": "dft", "known_error": "On metals of V to Ni other than oxides and halides in our tests, it told rightly whether a magnet has a net moment or is an antiferromagnet in 82 of 96, made strong magnets' net moments 14% too large on average, and gave moments to 13 of 22 that have no magnetic order. Its competing phases and elements may have used any of our builds. Put on one zero, their energies agreed within 0.13 meV per atom in nine of ten, but about one magnetic run in fifty ended in another state."}, "notes": ["The moments are spins alone, and a site's is that within a sphere whose radius is about 0.4 of its atom's shortest bond.", "A label such as Pd1 counts that element's sites, in the structure's order.", "The values with spin–orbit coupling rest on a further run, with no atom moved and the spins started along c. All the others leave it out.", "Moments that are too large can reverse the polarisation's sign, as they do in iron.", "In our tests r²SCAN made most magnetic metals' net moments too large, a few by over half. A weak moment can be several times too large, and even a large one may not be real."], "caution": "Some of these results are doubtful; see the notes after them.", "structure": {"cell": {"a": 3.864, "c": 11.597}, "sites": [["Ni", "2g", 0, 0, 0.3348], ["Pd", "1c", 0.5, 0.5, 0], ["Pd", "2e", 0, 0.5, 0.5], ["Pd", "2h", 0.5, 0.5, 0.3367], ["Pd", "4i", 0, 0.5, 0.1733], ["Pt", "1a", 0, 0, 0]], "relaxed_in": "r²SCAN", "starting_structure": "a calculated one from the Alexandria database"}, "values": {"magnetic_order": "ferromagnetic", "kind_of_order_is_decided_in_this_method": false, "net_moment_μB_per_formula_unit": 5.59, "magnetisation_T": 0.38, "site_moments_μB": {"Ni": 1.21, "Pd1": 0.25, "Pd2": 0.36, "Pd3": 0.36, "Pd4": 0.36, "Pt": 0.3}, "with_spin_orbit": {"sizes_of_spin_moments_μB": {"Ni": 1.12, "Pd": {"from": 0.25, "to": 0.38}, "Pt": 0.33}, "net_spin_moment_μB_per_formula_unit": 5.4}, "without_it_on_the_same_k_points": {"sizes_of_spin_moments_μB": {"Ni": 1.12, "Pd": {"from": 0.29, "to": 0.39}, "Pt": 0.37}, "net_spin_moment_μB_per_formula_unit": 5.65}, "list_of_orders_from_another_structure_or_filling": [{"order": "parallel spins", "energy_meV_per_magnetic_atom": 0}, {"order": "spins opposed in none of the Ni–Ni pairs at 3.82 Å, 1/4 at 3.86 Å and none at 7.76 Å", "energy_meV_per_magnetic_atom": 0.9}, {"order": "spins opposed in none of the Ni–Ni pairs at 3.82 Å, none at 3.86 Å and all at 7.76 Å", "energy_meV_per_magnetic_atom": 26}, {"order": "spins opposed in all of the Ni–Ni pairs at 3.82 Å, none at 3.86 Å and none at 7.76 Å", "energy_meV_per_magnetic_atom": 38}]}, "ground_state": {"method": "r²SCAN", "program": "dft", "energy_above_hull_meV_per_atom": 34}, "notes_on_the_results": {"notes": ["Opposed spins lay about as low or lower in the rougher runs, and that order may not have been relaxed in the structure by which parallel spins then gained, so the kind of order isn't decided.", "By their coarse meshes of k-points, the list's energies can be several meV off.", "The runs in the list of orders had another structure, spin state or filling of the orbitals than the ground state, so their energies don't measure the coupling of its spins.", "The polarisation is averaged over about 0.1 eV, and is negative since it favours the minority spin.", "This is the lowest state found from 15 collinear starts. The list's distances and energies, per Ni, are from rougher runs with fewer k-points, on the structure to which parallel spins first relaxed. With the two compared states relaxed and with the full k-points, the best other state of short period (spins opposed in all of the pairs at 3.82 Å, none at 3.86 Å and all at 7.76 Å) lies 49 meV per Ni higher. An order that turns over less often, as with two layers up and two down, or unevenly, as with one spin in four, lies closer to parallel spins, at +40 meV per Ni with the full k-points, but isn't counted as the best other state. The list leaves out further states, from +69 up.", "Parallel spins gain 47 meV per Ni by a distortion that changes the crystal's symmetry, to which an opposed order led, and the comparison allows for that.", "A distortion to a lower symmetry shifts atoms by up to 0.02 Å, which is averaged out in the structure that is given."]}}